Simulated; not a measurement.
{"material": "β-Al₀.₅Ga₁.₅O₃/β-Al₁.₅In₀.₂₅Ga₀.₂₅O₃ on β-Al₁.₅In₀.₂₅Ga₀.₂₅O₃(−201)", "family": "junctions of β-Ga₂O₃'s alloys", "design": {"substrate": "beta-Al1.5In0.25Ga0.25O3", "face": "-201", "first": "beta-Al0.5Ga1.5O3", "second": "beta-Al1.5In0.25Ga0.25O3"}, "junction": "β-Al₀.₅Ga₁.₅O₃/β-Al₁.₅In₀.₂₅Ga₀.₂₅O₃ on β-Al₁.₅In₀.₂₅Ga₀.₂₅O₃(−201)", "structure": "β-gallia", "substrate": "β-Al₁.₅In₀.₂₅Ga₀.₂₅O₃", "face": "(−201)", "method": {"program": "dft", "version": "0.2.0 for most permittivities and relaxations of superlattices", "settings": "PAW at 520 eV. Each layer is relaxed in r²SCAN as a strained bulk crystal. Its band edges are those of a dielectric-dependent hybrid, which is PBE0 with its share of exact exchange set once to the inverse of the layer's electronic permittivity in r²SCAN. r²SCAN adds the shifts from a finer k-mesh and from spin–orbit coupling. The potentials at the atoms of an r²SCAN superlattice line up the two layers, whose middles are held while the interfaces relax, and the barriers are the mean of its two interfaces'."}, "check_against_measurements": {"summary": "The barrier for electrons was compared with 10 measured junctions of β-(Al,Ga)₂O₃ on β-Ga₂O₃ (Bhuiyan et al., 2020, 2021 and 2023; Wakabayashi et al., 2018), each a valence offset from photoemission plus measured gaps, with up to 52% Al, which was rounded to eighths. Its mean error was 0.07 eV in a value and 0.12 eV in a change between two junctions, but nine of the ten come from one laboratory and are uncertain by 0.15 to 0.2 eV, and four are on (100), which isn't offered here since its calculated value depends by up to 0.2 eV on where the alloy's cell is cut. The barrier for holes, on which the type of alignment rests, failed its check, and the face's effect, alloys with In or more Al, other substrates and the gaps are unchecked.", "properties": {"barrier for electrons": {"bar": "met", "least_change_taken_as_resolved": "0.2 eV"}}, "failed": {"barrier for holes": "an error in a change of 0.133 eV, against a bar of 0.06 and 0.125 for predicting no change"}}, "warnings": "An alloy is one small ordered cell, the interfaces are undoped, and the atoms don't vibrate. Whether a layer could be grown, or would relax its strain, separate or take another structure, is untested.", "definitions": "The barrier for electrons is the second layer's conduction edge less the first's, and that for holes is the first's valence edge less the second's. Of the four methods, the last is the result, and the only one that the check against measurements speaks of. The substrate only sets the lattice in the plane. Strain is positive under tension, against a lattice that in an alloy is interpolated linearly between calculated ones.", "barriers_from_the_first_layer_into_the_second_eV": {"r²SCAN": {"electrons": 0.63, "holes": -0.145}, "HSE06": {"electrons": 0.556, "holes": -0.117}, "dielectric-dependent hybrid": {"electrons": 0.661, "holes": 0.096}, "that hybrid with spin–orbit coupling": {"electrons": 0.662, "holes": 0.096}}, "calculated_alignment": "between straddling and staggered, as one barrier is under 0.1 eV", "layers": [{"material": "β-Al₀.₅Ga₁.₅O₃", "is_an_ordered_model_of_an_alloy": true, "strains_along_the_cell_vectors_in_the_plane_percent": [-0.11, -0.6], "principal_strains_in_the_plane_percent": [-0.6, -0.11], "strain_along_the_growth_percent": 0.19, "mean_bonds_A": {"Al–O": 1.937, "Ga–O": 1.986, "Ga–O in tetrahedra": 1.841}, "electronic_permittivity_r2scan": 3.55, "share_of_exact_exchange": 0.282, "orbitals_of_the_edges_r2scan": {"valence": {"O 2p": 0.984, "Ga 4p": 0.006, "Ga 3d": 0.006}, "conduction": {"O 2s": 0.308, "O 2p": 0.046, "Al 3s": 0.074, "Ga 4s": 0.558, "Ga 4p": 0.013}}, "gap_eV": {"r²SCAN": 3.402, "HSE06": 4.536, "dielectric-dependent hybrid": 5.599, "that hybrid with spin–orbit coupling": 5.599}, "structure_before_relaxing_A": {"symbols": ["O", "O", "O", "O", "O", "O", "O", "O", "O", "O", "O", "O", "Al", "Ga", "Al", "Ga", "Ga", "Ga", "Ga", "Ga"], "cell": [[14.581668, 0.0, 0.0], [0.0, 2.989, 0.0], [3.405617, 0.0, 4.661919]], "positions": [[3.261647, 0.0, 1.011637], [10.552481, 1.4945, 1.011637], [12.924928, 0.0, 1.025622], [5.634094, 1.4945, 1.025622], [8.134996, 0.0, 1.235409], [15.425829, 1.4945, 1.235409], [9.852289, 0.0, 3.426511], [2.561455, 1.4945, 3.426511], [5.062356, 0.0, 3.636297], [12.35319, 1.4945, 3.636297], [14.725637, 0.0, 3.650283], [7.434803, 1.4945, 3.650283], [4.978201, 0.0, 0.027972], [12.269034, 1.4945, 0.027972], [13.009084, 0.0, 4.633948], [5.71825, 1.4945, 4.633948], [14.58048, 0.0, 1.794839], [7.289646, 1.4945, 1.794839], [3.406804, 0.0, 2.86708], [10.697638, 1.4945, 2.86708]]}, "structure_after_relaxing_A": {"symbols": ["O", "O", "O", "O", "O", "O", "O", "O", "O", "O", "O", "O", "Al", "Ga", "Al", "Ga", "Ga", "Ga", "Ga", "Ga"], "cell": [[14.581668, 0.0, 0.0], [0.0, 2.989, 0.0], [3.398408, 0.0, 4.660789]], "positions": [[3.33124, -0.0, 0.985505], [10.497815, 1.4945, 1.008703], [12.898971, 0.0, 1.050948], [5.641618, 1.4945, 0.96684], [8.166056, -0.0, 1.197995], [15.439328, 1.4945, 1.227706], [9.814019, 0.0, 3.462794], [2.540747, 1.4945, 3.433083], [5.081105, -0.0, 3.609841], [12.338457, 1.4945, 3.693949], [14.648836, 0.0, 3.675284], [7.482261, 1.4945, 3.652087], [5.002945, -0.0, -0.00188], [12.240051, 1.4945, 0.022058], [12.97713, 0.0, 4.66267], [5.740024, 1.4945, 4.638731], [14.558085, 0.0, 1.816737], [7.283226, 1.4945, 1.787708], [3.42199, -0.0, 2.844052], [10.69685, 1.4945, 2.873081]]}}, {"material": "β-Al₁.₅In₀.₂₅Ga₀.₂₅O₃", "is_an_ordered_model_of_an_alloy": true, "strains_along_the_cell_vectors_in_the_plane_percent": [0.0, 0.0], "principal_strains_in_the_plane_percent": [0.0, 0.0], "strain_along_the_growth_percent": 0.05, "mean_bonds_A": {"In–O": 2.127, "Al–O": 1.947, "Al–O in tetrahedra": 1.778, "Ga–O in tetrahedra": 1.824}, "electronic_permittivity_r2scan": 3.21, "share_of_exact_exchange": 0.312, "orbitals_of_the_edges_r2scan": {"valence": {"O 2p": 0.978, "Al 3p": 0.013}, "conduction": {"O 2s": 0.277, "O 2p": 0.119, "In 5s": 0.219, "Al 3s": 0.197, "Al 3p": 0.02, "Ga 4s": 0.158, "Ga 4p": 0.006}}, "gap_eV": {"r²SCAN": 3.886, "HSE06": 4.975, "dielectric-dependent hybrid": 6.357, "that hybrid with spin–orbit coupling": 6.357}, "structure_before_relaxing_A": {"symbols": ["O", "O", "O", "O", "O", "O", "O", "O", "O", "O", "O", "O", "In", "Al", "Al", "Al", "Al", "Ga", "Al", "Al"], "cell": [[14.581668, 0.0, 0.0], [0.0, 2.989, 0.0], [3.377849, 0.0, 4.614878]], "positions": [[3.255622, 0.0, 1.001429], [10.546455, 1.4945, 1.001429], [12.918819, 0.0, 1.015273], [5.627985, 1.4945, 1.015273], [8.127637, 0.0, 1.222943], [15.418471, 1.4945, 1.222943], [9.831879, 0.0, 3.391935], [2.541046, 1.4945, 3.391935], [5.040697, 0.0, 3.599605], [12.331531, 1.4945, 3.599605], [14.703895, 0.0, 3.613449], [7.413061, 1.4945, 3.613449], [4.978034, 0.0, 0.027689], [12.268868, 1.4945, 0.027689], [12.981482, 0.0, 4.587189], [5.690648, 1.4945, 4.587189], [14.569789, 0.0, 1.776728], [7.278955, 1.4945, 1.776728], [3.389727, 0.0, 2.83815], [10.680561, 1.4945, 2.83815]]}, "structure_after_relaxing_A": {"symbols": ["O", "O", "O", "O", "O", "O", "O", "O", "O", "O", "O", "O", "In", "Al", "Al", "Al", "Al", "Ga", "Al", "Al"], "cell": [[14.581668, 0.0, 0.0], [0.0, 2.989, 0.0], [3.401201, 0.0, 4.617231]], "positions": [[3.060027, 0.0, 1.080276], [10.655278, 1.4945, 0.969368], [12.950444, -0.0, 0.964897], [5.697221, 1.4945, 1.181013], [8.30232, -0.0, 1.197126], [15.30404, 1.4945, 1.263671], [10.097122, -0.0, 3.284581], [2.51021, 1.4945, 3.397741], [4.851044, 0.0, 3.715234], [12.425106, 1.4945, 3.629842], [14.730612, -0.0, 3.584162], [7.224386, 1.4945, 3.579163], [4.975164, -0.0, -0.030193], [12.290438, 1.4945, -0.020433], [13.112537, -0.0, 4.580573], [5.530742, 1.4945, 4.648814], [14.527339, 0.0, 1.780743], [7.400156, 1.4945, 1.737065], [3.295655, 0.0, 2.870034], [10.888844, 1.4945, 2.758629]]}}], "superlattice": {"thicknesses_A": {"β-Al₀.₅Ga₁.₅O₃": 14.0, "β-Al₁.₅In₀.₂₅Ga₀.₂₅O₃": 13.9}, "atoms_held": [1, 4, 7, 10, 13, 16, 19, 22, 25, 28, 31, 34, 37, 40, 43, 46, 49, 52, 55, 58, 61, 64, 67, 70, 73, 76, 79, 82, 85, 88, 91, 94, 97, 100, 103, 106, 109, 112, 115, 118], "structure_before_relaxing_A": {"symbols": ["O", "O", "O", "O", "O", "O", "O", "O", "O", "O", "O", "O", "O", "O", "O", "O", "O", "O", "O", "O", "O", "O", "O", "O", "O", "O", "O", "O", "O", "O", "O", "O", "O", "O", "O", "O", "Al", "Al", "Al", "Ga", "Ga", "Ga", "Al", "Al", "Al", "Ga", "Ga", "Ga", "Ga", "Ga", "Ga", "Ga", "Ga", "Ga", "Ga", "Ga", "Ga", "Ga", "Ga", "Ga", "O", "O", "O", "O", "O", "O", "O", "O", "O", "O", "O", "O", "O", "O", "O", "O", "O", "O", "O", "O", "O", "O", "O", "O", "O", "O", "O", "O", "O", "O", "O", "O", "O", "O", "O", "O", "In", "In", "In", "Al", "Al", "Al", "Al", "Al", "Al", "Al", "Al", "Al", "Al", "Al", "Al", "Ga", "Ga", "Ga", "Al", "Al", "Al", "Al", "Al", "Al"], "cell": [[14.581668, 0.0, 0.0], [0.0, 2.989, 0.0], [5.817159, 0.0, 27.83406]], "positions": [[3.33124, 0.0, 0.985505], [6.729648, 0.0, 5.646294], [10.128056, 0.0, 10.307083], [10.497815, 1.4945, 1.008703], [13.896223, 1.4945, 5.669492], [2.712963, 1.4945, 10.330281], [12.898971, 0.0, 1.050948], [1.715711, 0.0, 5.711737], [5.114119, 0.0, 10.372526], [5.641618, 1.4945, 0.96684], [9.040026, 1.4945, 5.627629], [12.438434, 1.4945, 10.288418], [8.166056, 0.0, 1.197995], [11.564464, 0.0, 5.858784], [14.962872, 0.0, 10.519573], [0.85766, 1.4945, 1.227706], [4.256068, 1.4945, 5.888495], [7.654476, 1.4945, 10.549284], [9.814019, 0.0, 3.462794], [13.212427, 0.0, 8.123583], [16.610835, 0.0, 12.784372], [2.540747, 1.4945, 3.433083], [5.939155, 1.4945, 8.093872], [9.337563, 1.4945, 12.754661], [5.081105, 0.0, 3.609841], [8.479513, 0.0, 8.27063], [11.877921, 0.0, 12.931419], [12.338457, 1.4945, 3.693949], [15.736865, 1.4945, 8.354738], [4.553605, 1.4945, 13.015527], [14.648836, 0.0, 3.675284], [3.465576, 0.0, 8.336073], [6.863984, 0.0, 12.996862], [7.482261, 1.4945, 3.652087], [10.880669, 1.4945, 8.312876], [14.279077, 1.4945, 12.973665], [10.820104, 0.0, 27.83218], [8.401353, 0.0, 4.658909], [11.799761, 0.0, 9.319698], [12.240051, 1.4945, 0.022058], [1.056791, 1.4945, 4.682847], [4.455199, 1.4945, 9.343636], [12.97713, 0.0, 4.66267], [16.375538, 0.0, 9.323459], [5.192278, 0.0, 13.984248], [5.740024, 1.4945, 4.638731], [9.138432, 1.4945, 9.29952], [12.53684, 1.4945, 13.960309], [14.558085, 0.0, 1.816737], [3.374825, 0.0, 6.477526], [6.773233, 0.0, 11.138315], [7.283226, 1.4945, 1.787708], [10.681634, 1.4945, 6.448497], [14.080042, 1.4945, 11.109286], [3.42199, 0.0, 2.844052], [6.820398, 0.0, 7.504841], [10.218806, 0.0, 12.16563], [10.69685, 1.4945, 2.873081], [14.095258, 1.4945, 7.53387], [2.911998, 1.4945, 12.194659], [13.255251, 0.0, 15.062643], [16.656452, 0.0, 19.679874], [5.475985, 0.0, 24.297105], [6.268834, 1.4945, 14.951735], [9.670035, 1.4945, 19.568966], [13.071236, 1.4945, 24.186197], [8.564, 0.0, 14.947264], [11.965201, 0.0, 19.564495], [15.366402, 0.0, 24.181726], [15.892445, 1.4945, 15.16338], [4.711978, 1.4945, 19.780611], [8.113179, 1.4945, 24.397842], [3.915876, 0.0, 15.179493], [7.317077, 0.0, 19.796724], [10.718278, 0.0, 24.413955], [10.917596, 1.4945, 15.246038], [14.318797, 1.4945, 19.863269], [17.719998, 1.4945, 24.4805], [5.710678, 0.0, 17.266948], [9.111879, 0.0, 21.884179], [12.51308, 0.0, 26.50141], [12.705434, 1.4945, 17.380108], [16.106635, 1.4945, 21.997339], [19.507836, 1.4945, 26.61457], [15.046268, 0.0, 17.697601], [18.447469, 0.0, 22.314832], [7.267002, 0.0, 26.932063], [8.038662, 1.4945, 17.612209], [11.439863, 1.4945, 22.22944], [14.841064, 1.4945, 26.846671], [10.344168, 0.0, 17.566529], [13.745369, 0.0, 22.18376], [17.14657, 0.0, 26.800991], [17.41961, 1.4945, 17.56153], [6.239143, 1.4945, 22.178761], [9.640344, 1.4945, 26.795992], [15.170388, 0.0, 13.952174], [3.989921, 0.0, 18.569405], [7.391122, 0.0, 23.186636], [7.903994, 1.4945, 13.961934], [11.305195, 1.4945, 18.579165], [14.706396, 1.4945, 23.196396], [8.726093, 0.0, 18.56294], [12.127294, 0.0, 23.180171], [15.528495, 0.0, 27.797402], [15.725966, 1.4945, 18.631181], [19.127167, 1.4945, 23.248412], [2.129541, 1.4945, 0.031583], [10.140895, 0.0, 15.76311], [13.542096, 0.0, 20.380341], [16.943297, 0.0, 24.997572], [17.59538, 1.4945, 15.719432], [6.414913, 1.4945, 20.336663], [9.816114, 1.4945, 24.953894], [13.490879, 0.0, 16.852401], [16.89208, 0.0, 21.469632], [5.711613, 0.0, 26.086863], [6.5024, 1.4945, 16.740996], [9.903601, 1.4945, 21.358227], [13.304802, 1.4945, 25.975458]]}, "structure_after_relaxing_A": {"symbols": ["O", "O", "O", "O", "O", "O", "O", "O", "O", "O", "O", "O", "O", "O", "O", "O", "O", "O", "O", "O", "O", "O", "O", "O", "O", "O", "O", "O", "O", "O", "O", "O", "O", "O", "O", "O", "Al", "Al", "Al", "Ga", "Ga", "Ga", "Al", "Al", "Al", "Ga", "Ga", "Ga", "Ga", "Ga", "Ga", "Ga", "Ga", "Ga", "Ga", "Ga", "Ga", "Ga", "Ga", "Ga", "O", "O", "O", "O", "O", "O", "O", "O", "O", "O", "O", "O", "O", "O", "O", "O", "O", "O", "O", "O", "O", "O", "O", "O", "O", "O", "O", "O", "O", "O", "O", "O", "O", "O", "O", "O", "In", "In", "In", "Al", "Al", "Al", "Al", "Al", "Al", "Al", "Al", "Al", "Al", "Al", "Al", "Ga", "Ga", "Ga", "Al", "Al", "Al", "Al", "Al", "Al"], "cell": [[14.581668, 0.0, 0.0], [0.0, 2.989, 0.0], [5.817159, 0.0, 27.83406]], "positions": [[3.280022, -0.0, 0.945326], [6.729648, 0.0, 5.646294], [10.109323, -0.0, 10.307967], [10.492107, 1.4945, 0.975199], [13.896223, 1.4945, 5.669492], [2.730087, 1.4945, 10.288185], [12.906248, -0.0, 1.016646], [1.715711, 0.0, 5.711737], [5.095688, 0.0, 10.407335], [5.648192, 1.4945, 0.953936], [9.040026, 1.4945, 5.627629], [12.403046, 1.4945, 10.261226], [8.167792, -0.0, 1.196722], [11.564464, 0.0, 5.858784], [14.973848, 0.0, 10.536365], [0.907394, 1.4945, 1.22471], [4.256068, 1.4945, 5.888495], [7.630329, 1.4945, 10.531327], [9.811929, -0.0, 3.452175], [13.212427, 0.0, 8.123583], [16.865597, 0.0, 12.69738], [2.548657, 1.4945, 3.440793], [5.939155, 1.4945, 8.093872], [9.264016, 1.4945, 12.749795], [5.066588, -0.0, 3.592947], [8.479513, 0.0, 8.27063], [11.747555, 0.0, 13.009355], [12.325933, 1.4945, 3.688169], [15.736865, 1.4945, 8.354738], [4.724187, 1.4945, 13.025986], [14.645512, -0.0, 3.659777], [3.465576, 0.0, 8.336073], [6.984131, 0.0, 13.020418], [7.477072, 1.4945, 3.651814], [10.880669, 1.4945, 8.312876], [14.056082, 1.4945, 12.887052], [10.809625, -0.0, 27.835801], [8.401353, 0.0, 4.658909], [11.775751, -0.0, 9.296538], [12.231858, 1.4945, -0.021951], [1.056791, 1.4945, 4.682847], [4.460762, 1.4945, 9.31623], [12.973912, -0.0, 4.643855], [16.375538, 0.0, 9.323459], [5.34765, 0.0, 13.997667], [5.727424, 1.4945, 4.620267], [9.138432, 1.4945, 9.29952], [12.372573, 1.4945, 14.04696], [14.578313, -0.0, 1.783025], [3.374825, 0.0, 6.477526], [6.776523, 0.0, 11.164839], [7.290233, 1.4945, 1.785432], [10.681634, 1.4945, 6.448497], [14.039936, 1.4945, 11.036616], [3.401618, -0.0, 2.806461], [6.820398, 0.0, 7.504841], [10.14309, -0.0, 12.168652], [10.69119, 1.4945, 2.843385], [14.095258, 1.4945, 7.53387], [3.14278, 1.4945, 12.103265], [13.307257, 0.0, 15.102503], [16.656452, 0.0, 19.679874], [5.49578, 0.0, 24.298189], [6.279695, 1.4945, 14.991952], [9.670035, 1.4945, 19.568966], [13.048897, 1.4945, 24.232422], [8.563261, 0.0, 14.977611], [11.965201, 0.0, 19.564495], [15.375655, -0.0, 24.158436], [15.874026, 1.4945, 15.168258], [4.711978, 1.4945, 19.780611], [8.148566, 1.4945, 24.427827], [3.914581, 0.0, 15.193171], [7.317077, 0.0, 19.796724], [10.703053, -0.0, 24.378166], [10.878017, 1.4945, 15.268402], [14.318797, 1.4945, 19.863269], [17.734942, 1.4945, 24.495652], [5.719092, 0.0, 17.289283], [9.111879, 0.0, 21.884179], [12.268136, -0.0, 26.589056], [12.707825, 1.4945, 17.383624], [16.106635, 1.4945, 21.997339], [19.587744, 1.4945, 26.621537], [15.060848, 0.0, 17.715747], [18.447469, 0.0, 22.314832], [7.391789, 0.0, 26.876422], [8.054737, 1.4945, 17.61855], [11.439863, 1.4945, 22.22944], [14.674569, 1.4945, 26.851561], [10.350552, 0.0, 17.584472], [13.745369, 0.0, 22.18376], [17.02601, -0.0, 26.783442], [17.421528, 1.4945, 17.562945], [6.239143, 1.4945, 22.178761], [9.86244, 1.4945, 26.865448], [15.173771, -0.0, 13.930039], [3.989921, 0.0, 18.569405], [7.413552, 0.0, 23.20751], [7.91543, 1.4945, 14.005158], [11.305195, 1.4945, 18.579165], [14.702673, 1.4945, 23.220099], [8.731492, 0.0, 18.583948], [12.127294, 0.0, 23.180171], [15.375067, -0.0, 27.797319], [15.738153, 1.4945, 18.648461], [19.127167, 1.4945, 23.248412], [2.296702, 1.4945, -0.048584], [10.122305, 0.0, 15.800438], [13.542096, 0.0, 20.380341], [16.93414, -0.0, 24.980349], [17.576059, 1.4945, 15.71834], [6.414913, 1.4945, 20.336663], [9.860962, 1.4945, 25.008802], [13.511818, 0.0, 16.889388], [16.89208, 0.0, 21.469632], [5.790435, 0.0, 26.082438], [6.508526, 1.4945, 16.775871], [9.903601, 1.4945, 21.358227], [13.098806, 1.4945, 26.055117]]}}, "run_times": ["r²SCAN relaxation of a strained layer in the DFT code, 2 runs (20 atoms): 19 to 24 s each on 16 vCPUs (AMD EPYC).", "r²SCAN bands and permittivity of a strained layer in the DFT code, 2 runs (20 atoms): 32 to 37 s each on 16 vCPUs (AMD EPYC).", "r²SCAN, HSE06, dielectric-dependent hybrid and spin–orbit levels of a strained layer in the DFT code, 2 runs (20 atoms): 33 to 61 s each on 16 vCPUs (AMD EPYC, Intel Xeon).", "r²SCAN relaxation of the superlattice (120 atoms): 64 s on 16 vCPUs (AMD EPYC)."]}